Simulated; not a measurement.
{"material": "amorphous Sb₃₆Te₄₂Se₂₂", "nominal_atomic_percent": {"Sb": 36.0, "Se": 22.0, "Te": 42.0}, "how_its_cells_were_made": "A learned potential (a NEP) cooled 6 melts of about 100 atoms (starting temperature 1200 K) at 0.7 to 6.3 K/ps, under 0.3 GPa, and another, PET-MAD, annealed them. VASP, in r²SCAN+rVV10 without spin, then relaxed each glass's atoms and volume at 0 K. The melts were cooled under a load, which was chosen to bring six trial glasses near their measured densities. So fast a quench leaves more disorder than a real glass has, and the composition may really crystallise or unmix.", "remarks": ["Some of these results are doubtful; see the notes after them."], "cell": "Number 2 of 5. One cell's values scatter about the glass's.", "atoms_in_the_cell": {"Sb": 36, "Se": 22, "Te": 42}, "structure": {"method": "A learned potential's quench, last relaxed in r²SCAN+rVV10 by our DFT code.", "cubic_cell_side_angstrom": 15.095, "positions_angstrom": {"Sb": [[6.02, 13.29, 10.64], [2.72, 12.6, 4.71], [0.75, 4.25, 12.41], [6.36, 6.1, 12.7], [4.69, 2.52, 13.47], [7.05, 8.28, 9.23], [1.02, 9.97, 12.55], [14.27, 0.73, 11.71], [1.6, 1.36, 0.58], [13.92, 0.07, 4.7], [4.4, 2.9, 6.85], [14.07, 3.76, 2.86], [9.02, 2.04, 7.79], [1.94, 11.48, 1.01], [14.28, 8.09, 0.69], [3.18, 6.44, 9.64], [10.61, 4.4, 10.15], [9.45, 8.42, 13.52], [1.93, 13.7, 9.84], [11.35, 10.87, 4.49], [1.29, 5.09, 5.93], [7.2, 12.17, 4.67], [8.93, 0.68, 11.66], [12.35, 5.65, 13.05], [11.85, 12.06, 13.02], [5.51, 0.86, 3.75], [12.39, 6.53, 5.56], [4.99, 7.02, 5.74], [9.79, 0.34, 4.06], [13.4, 13.1, 8.27], [14.64, 8.07, 8.81], [0.4, 9.53, 4.35], [8.33, 8.57, 5.02], [8.4, 12.25, 14.77], [6.31, 4.06, 1.96], [10.19, 3.76, 2.08]], "Se": [[8.87, 6.55, 11.77], [11.14, 6.92, 14.98], [0.33, 14.67, 7.92], [4.35, 4.61, 4.85], [6.74, 9.88, 3.43], [11.45, 2.52, 8.59], [8.35, 5.57, 2.44], [2.98, 10.38, 3.32], [2.25, 3.77, 8.06], [9.42, 10.55, 6.31], [14.05, 3.14, 10.76], [4.22, 1.34, 0.66], [0.95, 7.11, 10.94], [0.39, 11.7, 5.73], [1.76, 1.86, 13.04], [3.7, 4.36, 11.15], [14.41, 2.64, 5.23], [14.31, 4.88, 14.56], [10.0, 13.93, 13.62], [5.94, 9.55, 7.22], [10.55, 10.78, 15.06], [14.44, 6.23, 3.69]], "Te": [[2.67, 11.2, 8.83], [13.48, 9.18, 13.26], [6.13, 5.8, 8.07], [11.68, 14.58, 6.44], [13.88, 10.53, 2.18], [7.92, 3.28, 10.17], [8.54, 14.16, 9.39], [4.5, 12.1, 14.87], [1.94, 8.59, 0.1], [6.53, 15.02, 12.99], [10.88, 3.21, 13.2], [12.28, 0.58, 2.49], [3.58, 5.3, 13.7], [9.75, 10.29, 11.15], [12.71, 1.15, 14.02], [13.68, 13.43, 14.92], [8.57, 1.46, 1.7], [10.54, 8.5, 3.2], [6.51, 7.88, 14.98], [10.8, 3.4, 4.87], [7.36, 10.89, 12.41], [8.57, 4.51, 6.18], [13.15, 9.2, 6.28], [1.66, 3.78, 1.99], [10.39, 6.62, 8.05], [5.38, 13.3, 2.77], [7.21, 3.67, 14.37], [0.89, 12.8, 13.44], [1.43, 14.05, 2.65], [5.3, 12.18, 7.8], [14.92, 10.91, 9.99], [4.7, 6.38, 1.39], [14.07, 5.33, 7.61], [3.72, 11.82, 12.18], [7.16, 0.17, 5.88], [12.13, 14.3, 10.54], [2.37, 7.73, 6.56], [4.36, 14.92, 8.83], [3.04, 1.08, 5.18], [9.4, 12.78, 2.95], [12.02, 7.99, 9.98], [4.88, 8.35, 11.11]]}}, "density": {"method": "The volume that VASP's r²SCAN+rVV10 gave after the learned potential's quench.", "known_error": "It was about 4% under the measured density in 32 chalcogenide glasses and films.", "g_per_cm3": 5.54}, "thermal_conductivity": {"method": "Calculated by the harmonic theory of Allen and Feldman, in r²SCAN+rVV10 without spin, by our plane-wave PAW DFT code. That relaxed the cell's atoms again at its volume, to 0.003 eV/Å, and found its force constants by perturbation theory, at 300 eV and Γ. They were interpolated to 4×4×4 wavevectors, with the long-ranged forces of the Born charges. A mode's diffusivity sums its couplings to the others by the heat flux, and we gave that sum's delta function a Gaussian's standard deviation of 0.28 meV, which is four spacings of the lower half of the modes. The modes have Bose–Einstein statistics, and the structure is frozen at every temperature. Anharmonicity, the long free paths of sound waves, any electrons' heat and a film's interfaces are left out.", "known_error": "It usually reads low, and it failed its check on changes. For about 35 chalcogenide glasses and films at room temperature, it gave a median of about 0.75 of the measured value, and 0.6 to 1.15 for eight in ten. Most bulk selenides read about 0.7, as did Ge₂Sb₂Te₅, the best-measured film, while one laboratory's films and two Te-rich glasses mostly read high. It followed the changes among bulk Ge–Ga–Se glasses, but among like tellurides it did worse than assuming none. Other temperatures are unchecked, and many such glasses soften or crystallise below 600 K.", "at_300_k_w_per_m_k": 0.165, "along_x_y_and_z_at_300_k_w_per_m_k": [0.173, 0.165, 0.157], "by_temperature_w_per_m_k": {"100 K": 0.151, "150 K": 0.159, "200 K": 0.162, "250 K": 0.164, "300 K": 0.165, "400 K": 0.166, "500 K": 0.166, "600 K": 0.166}}, "dielectric_response": {"method": "Perturbation theory in r²SCAN+rVV10 by our DFT code, on one shifted k-point, with the ions' part from the harmonic modes at Γ. One soft mode can dominate that part in a cell.", "known_error": "These weren't checked against measurements, and defect levels in a quenched cell's gap can inflate them. In 99 chalcogenide cells the electronic constant was a median 6% above that of a method in VASP, and the static one 9%. In this cell, the program warned that the k-points may be too few for this response.", "electronic_dielectric_constant": 15.8, "static_dielectric_constant": 40.0, "mean_born_charges_e": {"Sb": 3.63, "Se": -2.51, "Te": -1.8}}, "notes_on_the_results": {"remarks": ["1 of the 6 melts showed Bragg peaks at first, and ended amorphous only when cooled again, faster.", "1 of the 6 melts ended with crystallites or stacked layers, and is left out."]}, "run_times": ["r²SCAN+rVV10 relaxation, perturbation theory with a field and Allen–Feldman sums in our DFT code (100 atoms): 3,497 s on 16 vCPUs (AMD EPYC)."]}